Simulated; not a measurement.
{"formula": "Sc2Co2Ge", "space_group": "C2/c", "property": "magnetic ground state among collinear orders", "method": {"name": "r²SCAN", "program": "dft", "known_error": "On metals of V to Ni other than oxides and halides in our tests, it told rightly whether a magnet has a net moment or is an antiferromagnet in 82 of 96, made strong magnets' net moments 14% too large on average, and gave moments to 13 of 22 that have no magnetic order. Its competing phases and elements may have used any of our builds. Put on one zero, their energies agreed within 0.13 meV per atom in nine of ten, but about one magnetic run in fifty ended in another state."}, "notes": ["The moments are spins alone, and a site's is that within a sphere whose radius is about 0.4 of its atom's shortest bond.", "r²SCAN puts the magnetic metals Cr, Fe and Co too low in energy beside many of their compounds, so one that has been made can seem unstable, most of all where that element is among its competing phases.", "Plain r²SCAN's moments in the antiferromagnetic metals that we tested were about right where the measured ones are large, but 1 to 2 μB too high where those are about 2 μB or less. Plain r²SCAN also gives moments, small or large, to many metals that have no magnetic order."], "caution": "Some of these results are doubtful; see the notes after them.", "values": {"magnetic_order": "antiferromagnetic", "kind_of_order_is_decided_in_this_method": true, "net_moment_μB_per_formula_unit": 0.0, "site_moments_μB": {"Sc": [0.14, -0.14], "Co": [1.01, -1.01]}, "list_of_orders": [{"order": "the ground state's order (spins opposed in none of the Co–Co pairs at 2.22 Å, none at 2.85 Å and all at 3.90 Å)", "energy_meV_per_magnetic_atom": -23}, {"order": "spins opposed in none of the Co–Co pairs at 2.22 Å, all at 2.85 Å and all at 3.90 Å", "energy_meV_per_magnetic_atom": -4.2}, {"order": "spins opposed in none of the Co–Co pairs at 2.22 Å, all at 2.85 Å and none at 3.90 Å", "energy_meV_per_magnetic_atom": -2.4}, {"order": "parallel spins", "energy_meV_per_magnetic_atom": 0}]}, "structure": {"cell": {"a": 8.787, "b": 5.069, "c": 7.259, "beta": 104.4}, "sites": [["Sc", "8f", 0.1482, 0.1505, 0.1474], ["Co", "8f", 0.1402, 0.3564, 0.5018], ["Ge", "4e", 0, 0.6492, 0.25]], "relaxed_in": "r²SCAN", "starting_structure": "a calculated one from the Alexandria database"}, "ground_state": {"method": "r²SCAN", "program": "dft", "energy_above_hull_meV_per_atom": 103}, "notes_on_the_results": {"notes": ["By their coarse meshes of k-points, the list's energies can be several meV off.", "Spins are parallel out to 2.86 Å, and opposed in all of the Co–Co pairs at 3.87 Å and in all at 3.91 Å. The spins form alternating (001) layers, 3.5 Å apart.", "This is the lowest state found from 11 collinear starts. The list's distances and energies, per Co, are from rougher runs with fewer k-points, on the structure relaxed from parallel spins. With the two compared states relaxed and with the full k-points, this state lies 27 meV per Co below parallel spins. The list leaves out further states, from +37 up."]}}